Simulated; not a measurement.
{"formula": "Na2InCrO4", "space_group": "P2/m", "property": "electric field gradients and quadrupole couplings", "method": {"name": "r²SCAN+U (U = 1 eV on Cr)", "program": "dft", "known_error": "In our tests on 74 crystals, none a known magnet or with a U, 83 quadrupole couplings lay typically 10% from the measured ones, but small ones can be far off, and in four salts with nearly degenerate d orbitals Fe's Mössbauer splittings were mostly 1.6 to 3 times too large."}, "notes": ["The gradients are for atoms at rest. Vzz is the tensor's principal value of largest size. A coupling is the size of eQVzz/h, for the isotope's tabulated quadrupole moment Q (Stone, IAEA, INDC(NDS)-0833, 2021). A site's number counts its element's sites in the structure's order.", "Spin–orbit coupling is left out, which can move the gradients at and beside In. In our tests it moved some heavy elements' by next to nothing, and Bi's in Bi₂Se₃ by over half.", "The gradients are those of the magnetic state, whose order, uneven filling of the orbitals or slight distortion can give a site a gradient or an asymmetry that the structure's symmetry forbids. Where it makes a site's atoms differ, the largest is given. An NQR line leaves out the hyperfine field of that order, which would split it.", "The remaining notes are on the crystal's structure and ground state.", "In our tests on oxides, the gap in r²SCAN with a U missed measured ones by 0.5 eV on average, and was about as often too wide as too narrow.", "r²SCAN+U can choose the wrong magnetic order, or give one to a crystal that really has none."], "caution": "Some of these results are doubtful; see the notes after them.", "values": {"sites": {"Na1": {"Vzz_1e21_V_per_m2": -0.64, "asymmetry": 0.39, "isotope": "23Na", "quadrupole_coupling_size_MHz": 1.6, "highest_NQR_line_MHz": 0.821}, "Na2": {"Vzz_1e21_V_per_m2": -1.08, "asymmetry": 0.5, "isotope": "23Na", "quadrupole_coupling_size_MHz": 2.71, "highest_NQR_line_MHz": 1.41}, "In": {"Vzz_1e21_V_per_m2": 6.27, "asymmetry": 0.4, "Vzz_axis": "at 66° to its shortest bond (to O)", "isotope": "115In", "quadrupole_coupling_size_MHz": 117, "highest_NQR_line_MHz": 19.2}, "Cr": {"Vzz_1e21_V_per_m2": 1.38, "asymmetry": 0.36, "isotope": "53Cr", "quadrupole_coupling_size_MHz": 4.99, "highest_NQR_line_MHz": 2.55}, "O1": {"Vzz_1e21_V_per_m2": 1.8, "asymmetry": 0.83, "isotope": "17O", "quadrupole_coupling_size_MHz": 1.11, "highest_NQR_line_MHz": 0.302}, "O2": {"Vzz_1e21_V_per_m2": -2.55, "asymmetry": 0.49, "isotope": "17O", "quadrupole_coupling_size_MHz": 1.58, "highest_NQR_line_MHz": 0.455}}}, "structure": {"cell": {"a": 5.415, "b": 3.117, "c": 5.663, "beta": 108.69}, "sites": [["Na", "1a", 0, 0, 0], ["Na", "1e", 0.5, 0.5, 0], ["In", "1f", 0, 0.5, 0.5], ["Cr", "1g", 0.5, 0, 0.5], ["O", "2m", 0.2547, 0, 0.7097], ["O", "2n", 0.2831, 0.5, 0.2985]], "relaxed_in": "r²SCAN+U (U = 1 eV on Cr)", "starting_structure": "a calculated one from the Alexandria database"}, "ground_state": {"method": "r²SCAN+U", "program": "dft", "energy_above_hull_meV_per_atom": 42, "magnetic_order": "antiferromagnetic"}, "notes_on_the_results": {"notes": ["By Löwdin's projections, In's p orbital along the axis of Vzz holds 0.43 electrons, and the two across it 0.43 each on average. These counts move charge from anions to cations, so they compare only between sites with like neighbours, and to about 0.03 electron. In our tests an imbalance of under 0.2 electron followed the gradient poorly.", "Where the asymmetry is near 1, Vzz's sign and axis say little."]}, "run_times": {"this_property": ["r²SCAN+U single point with electric field gradients (16 atoms, 192 k-points, spin-polarised): 23 s on 16 vCPUs (Intel Xeon).", "r²SCAN+U single point (16 atoms, 192 k-points, spin-polarised): 22 s on 16 vCPUs (Intel Xeon).", "Together these used 12 vCPU-minutes."]}}